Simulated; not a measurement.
{"formula": "K2PtICl3", "space_group": "Amm2", "property": "refractive index and optical absorption", "method": {"name": "r²SCAN+rVV10 by independent particles, moved to HSE06's gap, without excitons, local fields, phonons or spin–orbit coupling", "program": "dft", "known_error": "In our tests on 54 crystals with direct gaps over 1.2 eV, it missed the refractive index measured below the gap by 3% on average, while Abbe numbers were about a quarter too high, and absorption near the edge was often only half the measured."}, "notes": ["If p, d or f levels of Pt and I form a band edge, spin–orbit coupling mixes them, which can brighten a weak or forbidden transition, though not one that parity forbids, and can shrink the spread between polarisations.", "The onsets share the error of HSE06's gap. We have no test on such crystals, and in our tests on nine compounds of Pd, Pt or Ir without moments, none an oxide, fluoride or chloride, HSE06 missed the measured gap by 0.3 eV on average, either way.", "Coordinates of k are in the reciprocal axes of the conventional cell.", "The remaining notes are on the crystal's structure and ground state.", "In our tests on compounds of Rh, Ir, Pd, Pt or Au with oxygen or a halogen, the gap in r²SCAN+rVV10 was typically 30 to 50% narrower than HSE06's, which may itself be too wide."], "caution": "Some of these results are doubtful; see the notes after them.", "values": {"refractive_index_at_long_wavelengths": 1.85, "electronic_permittivity": 3.44, "refractive_index_at_589_nm": 1.91, "refractive_index_at_589_nm_by_polarisation": {"along a": 1.74, "along b": 1.94, "along c": 2.03}, "birefringence_at_long_wavelengths": 0.253, "birefringence_at_589_nm": 0.295, "abbe_number": null, "onset_of_direct_absorption_at_1_per_μm_eV": 3.61, "onset_above_band_gap_eV": 1.28, "onset_of_direct_absorption_at_10_per_μm_eV": 4.04, "direct_absorption_at_589_nm_per_μm": 0, "efficiency_of_an_ideal_solar_cell_0.5_μm_thick_by_direct_absorption_percent": 1.6}, "structure": {"cell": {"a": 4.193, "b": 10.91, "c": 9.252}, "sites": [["K", "4d", 0, 0.2243, 0], ["Pt", "2b", 0.5, 0, 0.2566], ["I", "2b", 0.5, 0, 0.5359], ["Cl", "2b", 0.5, 0, 0.0007], ["Cl", "4e", 0.5, 0.2118, 0.2543]], "relaxed_in": "r²SCAN+rVV10", "starting_structure": "a calculated one, made by putting other elements into a structure from the Materials Project or the Crystallography Open Database and relaxing it with the learned potential PET-OMat"}, "ground_state": {"method": "r²SCAN+rVV10", "program": "dft", "energy_above_hull_meV_per_atom": 50, "magnetic_order": "none"}, "notes_on_the_results": {"notes": ["Every transition is moved up by 0.94 eV, which makes the least direct gap 2.33 eV, as in HSE06. That is also its band gap.", "The transition across r²SCAN+rVV10's least direct gap, at the zone-boundary point k = (0, 1, 0), is forbidden or nearly so: its Kane energy 2|p|²/m is under 0.01 eV. The first transition at that point whose mean Kane energy is 1 eV or more lies 2.43 eV higher.", "Direct absorption that is under 1 per μm, but can still matter in a thick piece, begins at the least direct gap of 2.33 eV.", "Some polarisation reaches 1 per μm at 3.14 eV, and at 5.07 eV all of them do, a spread of 1.93 eV. By axis, it is first reached at 5.07 eV along a, 3.14 eV along b and 3.99 eV along c. In between, the strongest absorption falls back to 0.31 per μm, at 4.23 eV.", "Up to 9 eV, the mean ε₂, smoothed by 0.1 eV, has peaks of 0.79 at 4.1 eV, 3.6 at 5.1 eV and 3.1 at 6.7 eV.", "The mean index rises by 0.0444 from 656 to 486 nm, for an Abbe number of 20.5, which doesn't count, since the crystal absorbs at or near those wavelengths.", "Sunlight (AM1.5G) offers 8.5 mA/cm² above the band gap of 2.33 eV, of which a film 500 nm thick on a mirror, with no reflection at its front, absorbs 0.9. With only the radiative loss of a perfect absorber with that gap, a film's efficiency would be 1.6%.", "Spin–orbit coupling, which is left out, narrows the least direct gap by 0.06 eV, and may move the onsets by as much."]}, "run_times": {"this_property": ["HSE06 single point with band energies (7 atoms, 105 k-points, bands at 4 k-points): 29 s on 16 vCPUs (Intel Xeon).", "r²SCAN+rVV10 single point with independent-particle optics (7 atoms, 72 k-points, 36-point k-mesh for the optics, 80 bands, k·p interpolation between the k-points): 49 s on 4 vCPUs (Intel Xeon).", "r²SCAN+rVV10 single point with independent-particle optics (7 atoms, 72 k-points, 1 k-point for the optics, 17 empty bands): 24 s on 4 vCPUs (Intel Xeon).", "Together these used 13 vCPU-minutes."]}}